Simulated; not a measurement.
{"formula": "La3Cu4P4O2", "space_group": "I4/mmm", "property": "Raman spectrum", "method": {"name": "harmonic modes at Γ, from force constants by perturbation theory in r²SCAN", "program": "The DFT code, with our own scripts for the modes and their symmetries", "known_error": "In our tests on 8 metals, half of 23 measured Raman lines were met within 2.1%, but three were 13 to 15% off."}, "notes": ["Only a few kinds of bond are examined in naming a mode's motion, so it may also stretch others.", "The lines' areas aren't calculated.", "The k-points can move a metal's low modes far: in our tests a denser mesh raised one by half in one metal, and made a large imaginary one real in another."], "caution": "Some of these results are doubtful; see the notes after them.", "structure": {"cell": {"a": 4.042, "c": 26.889}, "sites": [["La", "2a", 0, 0, 0], ["La", "4e", 0, 0, 0.296], ["Cu", "8g", 0, 0.5, 0.0934], ["P", "4e", 0, 0, 0.1369], ["P", "4e", 0, 0, 0.4581], ["O", "4d", 0, 0.5, 0.25]], "relaxed_in": "r²SCAN", "starting_structure": "a calculated one from the Materials Project"}, "values": {"lines_allowed_by_symmetry": 12, "strongest_line_cm-1": null, "strongest_line_percent_of_area": null, "strongest_line_efficiency_1e-9_per_cm_per_sr": null, "total_efficiency_1e-9_per_cm_per_sr": null, "lines": [{"frequency_cm-1": 59, "symmetry": "Eg", "kinetic_energy_and_motion": "Cu 90%"}, {"frequency_cm-1": 76, "symmetry": "Eg", "kinetic_energy_and_motion": "Cu 78%, P 21%"}, {"frequency_cm-1": 113, "symmetry": "A1g", "kinetic_energy_and_motion": "Cu 85%"}, {"frequency_cm-1": 116, "symmetry": "B1g", "kinetic_energy_and_motion": "Cu 100%"}, {"frequency_cm-1": 119, "symmetry": "Eg", "kinetic_energy_and_motion": "La 99%"}, {"frequency_cm-1": 200, "symmetry": "A1g", "kinetic_energy_and_motion": "La 94%"}, {"frequency_cm-1": 230, "symmetry": "Eg", "kinetic_energy_and_motion": "P 93%; stretches Cu–P"}, {"frequency_cm-1": 277, "symmetry": "A1g", "kinetic_energy_and_motion": "P 88%; stretches Cu–P"}, {"frequency_cm-1": 287, "symmetry": "Eg", "kinetic_energy_and_motion": "P 76%, Cu 24%; stretches Cu–P"}, {"frequency_cm-1": 301, "symmetry": "B1g", "kinetic_energy_and_motion": "O 100%"}, {"frequency_cm-1": 380, "symmetry": "A1g", "kinetic_energy_and_motion": "P 100%; stretches P–P and Cu–P"}, {"frequency_cm-1": 441, "symmetry": "Eg", "kinetic_energy_and_motion": "O 100%"}], "optical_modes_by_where_symmetry_allows_them": {"Raman": "4A1g + 2B1g + 6Eg", "infrared": "5A2u + 6Eu", "neither Raman nor infrared": "B2u"}}, "ground_state": {"method": "r²SCAN", "program": "dft", "energy_above_hull_meV_per_atom": 0, "magnetic_order": "none"}, "notes_on_the_results": {"notes": ["In r²SCAN the crystal has no gap, so any laser would be in resonance.", "A separate calculation of its harmonic spectrum, by frozen waves, found no imaginary mode at its own wavevectors."]}, "run_times": {"this_property": ["r²SCAN DFPT Γ-point phonons with their ground state (13 atoms, 400 k-points): 47 min on 16 vCPUs (AMD EPYC)."]}}